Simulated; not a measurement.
{"formula": "Si0.5Ge0.5", "space_group": "Fd-3m", "property": "random alloy", "of": {"alloy": "Si1-xGex", "x": 0.5}, "method": {"name": "r²SCAN on a special quasirandom cell of 110 atoms, at 0 K and without the entropy of mixing; the gap is HSE06's without spin–orbit coupling, self-consistent on one k-point, plus what a dense mesh adds in the end members, and with degenerate band edges averaged", "program": "The DFT code, and icet 4.0 for the arrangement", "known_error": "In our tests on 14 alloys of tetrahedral semiconductors, the gap (with spin–orbit coupling, where that was calculated) was on average 0.2 eV narrower than the measured one (mostly at low temperature); outside the nitrides the bowing was on average 0.1 eV off, and usually too small; and six alloys' interaction parameters lay on average 0.03 eV from those fitted to phase diagrams, usually above."}, "notes": ["The distances are means over each shared site's 4 nearest atoms.", "The formation energy is relative to diamond Si and diamond Ge.", "Coordinates of k are in the reciprocal axes of the conventional cell."], "values": {"band_gap_eV": 1.06, "band_gap_with_spin_orbit_eV": 1.0, "gap_type": "indirect", "valence_top_at": "Γ", "conduction_bottom_at": "near k = (0.86, 0, 0)", "least_direct_gap_at_the_points_calculated_eV": 2.87, "gaps_to_the_conduction_edge_at_other_points_eV": {"L": 1.44}, "bowing_at_this_x_eV": 0.18, "end_members_gaps_in_this_structure_eV": {"Si": 1.14, "Ge": 0.77}, "mixing_energy_meV_per_atom": 9.4, "interaction_parameter_eV_per_shared_site": 0.038, "formation_energy_eV_per_atom": 0.009, "density_g_per_cm3": 3.91, "volume_Å3_per_atom": 21.36, "volume_above_vegards_law_percent": -0.5, "mean_nearest_neighbour_distances_Å": {"Si–Si": 2.37, "Si–Ge": 2.4, "Ge–Ge": 2.44}}, "measured": ["Measured on Si0.5Ge0.5 (alloy, amorphous): optical gap 1.43 eV (film, hydrogenated a-Si,Ge:H, about 50 at.% Ge, magnetron sputtered, Tauc plot).", "Measured on Si0.5Ge0.5 (alloy, amorphous): optical gap 1.45 eV (film, hydrogenated a-Si,Ge:H, about 50 at.% Ge, glow discharge, Tauc plot)."], "structure": {"origin_choice": 2, "cell": {"a": 5.549}, "sites": [[{"Si": 0.5, "Ge": 0.5}, "8a", 0.125, 0.125, 0.125]], "relaxed_in": "r²SCAN", "starting_structure": "one between the relaxed Si and Ge, both begun in the structure of Si, which is a measured one from the Crystallography Open Database"}, "ground_state": {"method": "r²SCAN", "program": "dft", "energy_above_hull_meV_per_atom": 9}, "notes_on_the_results": {"notes": ["The gap with spin–orbit coupling is HSE06's, less the 0.06 eV that the coupling takes from r²SCAN's gap in this cell.", "The bowing is of the gap from Γ to near k = (0.86, 0, 0), which is 1.14 eV in Si and 1.07 in Ge.", "The structure is the supercell's average, in Si's symmetry, and the atoms lie up to 0.08 Å from its sites. A learned potential took the relaxation's first steps, and DFT finished it.", "Another structure of this formula, one from the Materials Project in space group P2_1, lies 1 meV per atom below the crystal, which counts as a tie, and has nearly the same volume."]}, "run_times": {"this_property": ["r²SCAN single point, 6 runs (2 atoms): from 1 s (6×6×6 k-mesh, spin-polarised) to 4 s (440 k-points) on 4 vCPUs, summing to 14 s.", "r²SCAN relaxation, 2 runs (2 atoms): 2 s (432 k-points, 3 steps) and 4 s (7×7×7 k-mesh, 4 steps) on 4 vCPUs (Intel Xeon).", "r²SCAN relaxation (110 atoms, 2×2×2 k-mesh, 4 steps): 12 min on 16 vCPUs (Intel Xeon).", "r²SCAN single point with band energies, 7 runs (2 atoms): from 1 s (8×8×8 k-mesh, bands at 109 k-points) to 3 s (55 k-points, bands at 3 k-points) on 4 vCPUs, summing to 14 s.", "r²SCAN single point with band energies (110 atoms, 1 k-point, bands at 8 k-points): 8.4 min on 16 vCPUs (Intel Xeon).", "The learned potential PET-MAD, relaxations of the shaken end members, with the choice of their supercell (110 atoms): 42 s on 4 vCPUs (Intel Xeon).", "HSE06 single point with band energies, 4 runs (2 atoms, bands at 3 k-points): from 6 s (7×7×7 k-mesh) to 45 s (55 k-points) on 16 vCPUs, summing to 95 s.", "icet and the learned potential PET-MAD, search for a special quasirandom structure, and its relaxation to start DFT from (110 atoms): 58 s on 4 vCPUs (AMD EPYC).", "r²SCAN+SOC single point with band energies, 2 runs (2 atoms, 55 k-points, bands at 3 k-points): 5 to 9 s each on 4 vCPUs.", "r²SCAN+SOC single point with band energies (110 atoms, 1 k-point, bands at 2 k-points): 89 min on 16 vCPUs (Intel Xeon).", "HSE06 single point with unfolded bands (110 atoms, 1 k-point, bands at 3 k-points): 33 min on 32 vCPUs (Intel Xeon).", "Together these used 47 vCPU-hours.", "Its runs, timed or not, include those on its pure end members."]}}